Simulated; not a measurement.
{"formula": "Na2BeSiO4", "space_group": "P2_1/c", "property": "point defect", "of": {"defect": "interstitial H"}, "method": {"name": "HSE06 supercell at one k-point, with the atoms held where r²SCAN left them after a search in PBEsol, and corrected for its size", "program": "VASP 6.6.1, with our DFT code for the band gap and the permittivities, and pydefect 0.10.1 for the correction", "known_error": "Hydrogen's levels were 0.09 eV from measured ones on average in eight semiconductors, though in wide gaps it came out deep where a shallow state is also seen."}, "notes": ["Charges from +1 to −1 were calculated, in a supercell of 128 atoms whose images lie 12.1 Å apart. There, at one mean-value k-point, away from Γ, VASP relaxed eleven defect structures with PBEsol, and then, with r²SCAN, the best at each charge that the defect held. A relaxation stops, often at its first step in the second functional, once it is predicted to gain under 4 meV more in the first or 8 meV in the second, and that gain is counted. One that runs out of steps may have up to 50 meV left. The size correction (after Kumagai and Oba) uses a static permittivity of 4.8 to 7.7 by axis.", "Only its likeliest places were calculated, so a lower one may have been missed. Only the nearest neighbours are listed, so longer bonds may be left out.", "The remaining notes are on the crystal's structure and ground state.", "The gap in r²SCAN is typically 20 to 30% too narrow, by our tests."], "caution": "Some of these results are doubtful; see the notes after them.", "structure": {"cell": {"a": 7.023, "b": 4.938, "c": 9.896, "beta": 90.03}, "sites": [["Na", "4e", 0.0015, 0.2097, 0.1102], ["Na", "4e", 0.2642, 0.6837, 0.1397], ["Be", "4e", 0.499, 0.6582, 0.412], ["Si", "4e", 0.278, 0.156, 0.3419], ["O", "4e", 0.0605, 0.2354, 0.3756], ["O", "4e", 0.3143, 0.6635, 0.8787], ["O", "4e", 0.3174, 0.207, 0.1807], ["O", "4e", 0.4385, 0.168, 0.9254]], "relaxed_in": "r²SCAN", "starting_structure": "a calculated one from the Materials Project"}, "values": {"host_band_gap_eV": 6.53, "stable_charges": [1, -1], "transition_levels": [{"charges": "+1/-1", "above_valence_band_eV": 4.72, "below_conduction_band_eV": 1.8}]}, "ground_state": {"method": "r²SCAN", "program": "our DFT code", "energy_above_hull_meV_per_atom": 0, "magnetic_order": "none"}, "notes_on_the_results": {"notes": ["VASP then ran HSE06 on three of the defect's structures and on the perfect cell, with the atoms held. Those are the states that were stable in r²SCAN or might become so, and the hybrid hasn't tested any other charge. The valence-band top is the perfect cell's highest level, moved by r²SCAN's step from its k-point to the true top, and the gap of 6.5 eV is HSE06's by our DFT code.", "As the Fermi level rises through the gap, the defect's charge goes from +1 to −1. (+1/−1) lies 4.72 eV above the valence-band top and 1.80 eV below the conduction-band bottom. It takes more than one electron at once (negative U), and there the charge 0 lies 0.78 eV higher.", "Counting from the valence-band top, the study from r²SCAN's energies, in the same gap, has (+1/−1) at 4.64 eV.", "At a charge of +1, it has 1 O at 1.01 Å. At a charge of −1, it has 1 Si at 1.64 Å and 3 Na at 2.05 to 2.17 Å.", "HSE06 often makes so wide a gap too narrow, by a few tenths of an eV or, in the widest, by over 2 eV, so levels may lie further from one edge or both than is given, and one just inside the true gap may be missed."]}, "run_times": {"this_property": ["Our DFT code, r²SCAN single point (32 atoms, 32 k-points): 15 s on 4 vCPUs (Intel Xeon 6975P-C).", "Our DFT code, HSE06 single point with band energies (32 atoms, 18 k-points, bands at 1 k-point): 2.2 min on 16 vCPUs (Intel Xeon).", "Our DFT code, r²SCAN single point with band energies (32 atoms, 72 k-points, bands at 4 k-points): 41 s on 4 vCPUs (Intel Xeon Platinum 8488C).", "Our DFT code, r²SCAN DFPT Γ-point phonons, permittivity and Born charges with their ground state (32 atoms, 32 k-points, further k-points of its own for the field's response): 40 s on 16 vCPUs (AMD EPYC).", "pydefect, finite-size charge corrections, 14 runs: 2 to 3 s each on 4 vCPUs, summing to 30 s.", "Its runs, timed or not, include those on the perfect crystal, and the semilocal search for the defect's structures."]}}